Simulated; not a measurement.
{"material": "amorphous Ni₆₈Si₂₇Ta₅", "family": "amorphous metals", "design": {"base": "Ni", "second": "Ta", "second_percent": 5, "third": "Si", "third_percent": 27, "fourth": null, "fourth_percent": 0}, "nominal_atomic_percent": {"Ni": 68.0, "Si": 27.0, "Ta": 5.0}, "method": "The learned potential PET-MAD-S 1.6 cooled 6 melts of about 100 atoms (starting temperature 1700 to 2000 K) at 18 to 180 K/ps, with its pressure corrected to DFT's, to 45% of their starting temperature, and then to 300 K in a few ps. r²SCAN then relaxed each glass's atoms and volume at 0 K. So fast a quench leaves more disorder than a real glass has, and the composition may really crystallise or unmix. VASP then calculated the cells in r²SCAN at one k-point, without spin. A cell counts as relaxed if no force is over 0.15 eV/Å. For the moduli, our DFT code relaxed the atoms of each cell further, to a tolerance of 0.01 eV/Å, in r²SCAN at one k-point, at VASP's volume and with spin treated as in VASP. In the cells that gave moduli, atoms moved by up to 0.93 Å, so some of the moduli are of a slightly different structure from the other values'. Our DFT code then relaxed the atoms again under each of six strains, at ±1%. A cell gives no moduli if an atom then moves by over 0.15 Å. The cells that stay elastic may be stiffer than the others. A standard error from two or three cells can be far too small. One k-point is coarse for a metal, so a finer mesh could move the moduli either way. The moduli are Voigt's averages, an upper bound. Neighbours are counted within the mean of their solid-angle shells, and their means are over the atoms. The mean bond length is over all those pairs. The check against measurements used each kind of bond's median instead, and not this mean. The formation energy is from the elements' crystals and molecules, whose runs had their own cutoff and k-meshes, with no correction.", "check_against_measurements": {"summary": "Against measurements on amorphous metals, this method's mean error, and its root-mean-square error in a change, were: density 3% high and 9% (31 cases); Young's modulus 9% low and 17% (58 cases, and 2 with no value). Over amorphous materials of all sorts, they were 1% high and 2% for 50 bond lengths, and 1% high and 13% for 53 coordination numbers. No formation energy or thermal conductivity was compared. Magnetisations were compared almost only for alloys rich in Fe, Co and Ni. The spins start parallel, so a dilute alloy can keep a moment here and really be no ferromagnet, as Co₄₅Y₅₅ did, with 0.12 T. Moduli for which DFT relaxed the atoms under strain, as here, weren't compared with measurements. In those that were, a learned potential proposed how the atoms shift, which relaxes them less fully, and so gives stiffer values. So this record's method is probably further below measured moduli, on average, than that comparison shows.", "properties": {"density": {"bar": "missed, with an error in a change of 9%, against a bar of 5.5% and 80% for predicting no change", "least_change_taken_as_resolved": "10%"}, "Young's modulus": {"bar": "unchecked", "least_change_taken_as_resolved": "22%"}}}, "caution": "Some of these results are doubtful; see the notes after them.", "density_g_per_cm3": {"mean": 8.365, "standard_error": 0.069, "cells": 6}, "youngs_modulus_gpa": {"mean": 131.134, "standard_error": 7.085, "cells": 3}, "mean_coordination": {"mean": 12.003, "standard_error": 0.069, "cells": 6}, "mean_bond_length_angstrom": {"mean": 2.534, "standard_error": 0.004, "cells": 6}, "formation_energy_ev_per_atom": {"mean": -0.376, "standard_error": 0.003, "cells": 6}, "reuss_lower_bound_on_youngs_modulus_gpa": 110.343, "neighbours": {"Ni": {"Ni": {"number": 7.833, "median_distance_angstrom": 2.565}, "Si": {"number": 3.686, "median_distance_angstrom": 2.355}, "Ta": {"number": 0.792, "median_distance_angstrom": 2.666}}, "Si": {"Ni": {"number": 9.284, "median_distance_angstrom": 2.355}, "Si": {"number": 0.914, "median_distance_angstrom": 2.788}, "Ta": {"number": 0.617, "median_distance_angstrom": 2.824}}, "Ta": {"Ni": {"number": 10.767, "median_distance_angstrom": 2.666}, "Si": {"number": 3.333, "median_distance_angstrom": 2.824}, "Ta": {"number": 0.133, "median_distance_angstrom": 3.121}}}, "notes_on_the_results": {"remarks": ["2 of the 6 melts showed Bragg peaks at first, and ended amorphous only when cooled again, faster.", "Cell 2 gave no elastic constants. An atom moved by over 0.15 Å under a strain of 1%, which doesn't count as elastic.", "Cell 3 gave no elastic constants. An atom moved by over 0.15 Å under a strain of 1%, which doesn't count as elastic.", "Cell 6 gave no elastic constants. An atom moved by over 0.15 Å under a strain of 1%, which doesn't count as elastic.", "For Si–Si, over half of the pairs counted lie more than 0.4 Å beyond the sum of their covalent radii, so the figures may take in near contacts as well as bonds."]}, "run_times": ["melt and quench on the learned potential PET-MAD-S 1.6, 6 runs (98 to 102 atoms): 5,071 to 9,513 s each on 4 vCPUs (AMD EPYC, Intel Xeon).", "tight r²SCAN relaxation in our DFT code, 6 runs (98 to 102 atoms): 22 to 109 s each on 16 vCPUs (AMD EPYC).", "r²SCAN relaxations in our DFT code at a strain of each sign, 26 runs (98 to 102 atoms): 39 to 132 s each on 16 vCPUs (AMD EPYC, Intel Xeon)."]}